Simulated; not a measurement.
{"formula": "Ba5Bi3", "space_group": "P6_3/mcm", "property": "surface energy and band edges", "of": {"face": "(0 0 0 1)", "terminations": ["2 Ba, with Ba3Bi3 at 1.96 Å beneath it as cut", "Ba3Bi3, with 2 Ba at 1.96 Å beneath it as cut"]}, "method": {"name": "r²SCAN+rVV10 on a slab", "program": "dft"}, "notes": ["The cut breaks 13.3 Ba–Bi (3.71 to 4.16 Å) and 8.9 Ba–Ba (3.92 to 4.33 Å) bonds per nm², for the two new faces together.", "The slab's two sides differ, so its energy and stress are their means, and any pair of numbers is in the order of the terminations.", "The slab is bare and stoichiometric. A learned potential (PET-OMat) chose its cut.", "The values leave out spin–orbit coupling.", "The remaining notes are on the crystal's structure and ground state.", "Without spin–orbit coupling, the gap in r²SCAN+rVV10 of a compound of Pb, Bi or Po can be far wider than the real one, as it is in PbTe and Bi₂Te₃.", "With spin–orbit coupling a gap in r²SCAN+rVV10 is usually too narrow, so it needn't be nearer the real one than the gap without.", "r²SCAN+rVV10 can choose the wrong magnetic order, or give one to a crystal that really has none."], "caution": "Some of these results are doubtful; see the notes after them.", "structure": {"cell": {"a": 10.195, "c": 7.842}, "sites": [["Ba", "4d", "1/3", "2/3", 0], ["Ba", "6g", 0.2544, 0, 0.25], ["Bi", "6g", 0.6092, 0, 0.25]], "relaxed_in": "r²SCAN+rVV10", "starting_structure": "a calculated one from the Materials Project", "slab": {"atoms": 48, "thickness_A": 23.5, "surface_cell": {"a": 10.19, "b": 10.19, "gamma": 120.0}}}, "values": {"mean_surface_energy_J_per_m2": null, "ionisation_energy_eV": null, "electron_affinity_eV": null}, "ground_state": {"method": "r²SCAN+rVV10", "program": "dft", "energy_above_hull_meV_per_atom": 0, "magnetic_order": "ferromagnetic", "kind_of_order_is_decided_in_this_method": false}, "notes_on_the_results": {"notes": ["As cut, the slab seems to have an electric field inside, from a polar cut or from charge that passes between its sides, and it wasn't relaxed. Another termination of this face needn't have one. Such a field tilts a slab's levels, and makes its energy depend on its thickness. So its figures are unreliable, and none is given as a value.", "The remaining notes are on the crystal's structure and ground state.", "The magnetic order is undecided, since a rougher run with opposed spins, which are slight within the atomic spheres, ended near or below parallel spins and wasn't followed up."], "on_the_method": {"known_error": "None applies, since it gives no value."}}, "run_times": {"this_property": ["The learned potential PET-OMat, first guess at the structure, which DFT may not use (16 atoms): 7 s on 4 vCPUs (Intel Xeon).", "The learned potential PET-OMat, screening and relaxations of candidate slabs, 3 runs (at most 96 atoms): from 52 s (1 face) to 5.8 min (12 faces) on 16 vCPUs, summing to 8.1 min.", "r²SCAN+rVV10 single point, 24 runs (spin-polarised): from 12 s (16 atoms, 45 k-points) to 5.7 min (96 atoms, 6 k-points, cell with vacuum) on 16 vCPUs (AMD EPYC), summing to 55 min.", "r²SCAN+rVV10 single point, 2 runs (24 k-points, spin-polarised, cell with vacuum): 3.9 min (64 atoms) and 19 min (96 atoms) on 32 vCPUs.", "r²SCAN+rVV10 relaxation in a fixed cell, 14 runs (spin-polarised, cell with vacuum): from 42 s (32 atoms, 9 k-points, 5 steps) to 9.3 min (64 atoms, 6 k-points, 7 steps) on 16 vCPUs, summing to 45 min.", "HSE06 single point with band energies, 3 runs (16 atoms, 12 k-points, spin-polarised): from 62 s to 65 s (both of those: bands at 3 k-points) on 16 vCPUs (AMD EPYC), summing to 3.2 min.", "r²SCAN+rVV10 single point with band energies (16 atoms, 12 k-points, bands at 1 k-point, spin-polarised): 16 s on 4 vCPUs (AMD EPYC).", "r²SCAN+rVV10 single point with band energies (16 atoms, 36 k-points, bands at 1 k-point, spin-polarised): 15 s on 16 vCPUs (AMD EPYC).", "HSE06 single point, 3 runs (32 atoms, 4 k-points, spin-polarised, cell with vacuum): 36 to 40 min each on 32 vCPUs (AMD EPYC), summing to 1.9 h.", "HSE06 single point, unfinished (32 atoms, 6 k-points, spin-polarised, cell with vacuum): 5.0 h on 16 vCPUs (AMD EPYC).", "Together these used 184 vCPU-hours.", "These runs were for 6 cuts of its faces together."]}}